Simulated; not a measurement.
{"formula": "CoAs3", "space_group": "Im-3", "property": "the phonon spectrum, its stability, and the vibrational entropy and zero-point energy", "method": {"name": "harmonic phonons, starting from the crystal as relaxed in r²SCAN", "program": "dft", "settings": {"functional": "r2SCAN"}, "run_in": "r²SCAN", "by_quantity": ["standard entropy: r²SCAN, harmonic, at 298 K", "heat capacity: r²SCAN, harmonic, at constant volume, at 298 K", "highest phonon at Γ without LO–TO splitting: r²SCAN, harmonic"], "in_general": "Force constants come from frozen waves, after relaxing the crystal again if the functional is another, and the LO–TO splitting from Born charges. Anharmonicity is left out, so a structure that heat keeps stable can have imaginary modes. Soft modes depend strongly on the cell, and therefore on the functional. Nine in ten simple crystals' entropies lie within 6% of measured ones (76 tests; CRC Handbook; Robie and Hemingway, 1995). The DFT code gives the forces and Born charges. Our own scripts find the force constants and frequencies at the calculated wavevectors. phonopy interpolates between them, and the scripts sum over its modes."}, "notes": ["Dispersion: every mode's frequency in cm⁻¹ along three lines from Γ, in the reciprocal axes of the conventional cell, up to the wave that doubles the primitive cell. A point with * is interpolated."], "caution": "Some of these results are doubtful; see the notes after them.", "structure": {"cell": {"a": 8.201}, "sites": [["Co", "8c", 0.25, 0.25, 0.25], ["As", "24g", 0, 0.1507, 0.3418]], "relaxed_in": "r²SCAN", "starting_structure": "a measured one from the Crystallography Open Database"}, "values": {"has_no_imaginary_phonon_by_r²SCAN": true, "lowest_optical_phonon_at_Γ_(negative_if_imaginary)_by_r²SCAN_in_cm⁻¹": 124, "highest_phonon_at_Γ_without_the_LO_shift_by_r²SCAN_in_cm⁻¹": 319, "lowest_phonon_among_the_waves_that_double_the_cell_(negative_if_imaginary)_by_r²SCAN_in_cm⁻¹": 88, "most_imaginary_phonon_(negative_or_0_if_there_is_none)_by_r²SCAN_in_cm⁻¹": 0, "top_of_the_phonon_spectrum_by_r²SCAN_in_cm⁻¹": 327, "mean_phonon_frequency_by_r²SCAN_in_cm⁻¹": 216, "ratio_of_the_lowest_phonon_gap's_upper_edge_to_its_lower_(1_if_there_is_no_gap)_by_r²SCAN": 1, "zero-point_energy_by_r²SCAN_in_meV_per_atom": 40.2, "vibrational_entropy_at_298_K_by_r²SCAN_in_J/(K·mol_of_atoms)": 26.7, "harmonic_heat_capacity_at_298_K_by_r²SCAN_in_J/(K·mol_of_atoms)": 22.6}, "notes_on_the_results": {"notes": ["Harmonic phonons with r²SCAN, by frozen waves at 3 distinct wavevectors, interpolated by phonopy from a superlattice that is at least 14 Å across. With so small a gap the electrons are smeared by 0.15 eV, as a metal's are, which can put some of them across it. The band gap in r²SCAN is too small for Born charges, so the LO–TO splitting is left out near Γ, and the top of each band of modes may be too low.", "Stability: no mode is imaginary at the wavevectors that were calculated, and the interpolation finds none between them, though it can miss a weak instability to a uniform strain.", "At Γ the optical modes are at 124 (×3), 131 (×3), 167, 168 (×3), 173 (×3), 188 (×2), 196 (×2), 207 (×3), 217 (×3), 218, 244 (×3), 251 (×3), 258, 269 (×2), 290 (×3), 299, 305 (×3), 311 (×2) and 319 (×3) cm⁻¹. The whole spectrum's top is 327 cm⁻¹.", "On the zone's boundary, where a wave doubles the cell, the lowest mode at each point is 88 cm⁻¹ at N and 90 cm⁻¹ at H. The softest has 91% of its kinetic energy on As, and moves the atoms mostly across the wavevector. As moves furthest.", "The spectrum has no gap wider than 6 cm⁻¹.", "The mean frequency is 216 cm⁻¹. By element it is 269 for Co and 198 for As. At 298 K the root-mean-square displacement along one axis is 0.055 Å for Co and 0.064 Å for As.", "The zero-point energy is 40.2 meV per atom, and the vibrational free energy, with it, is 2 meV per atom at 298 K, −110 at 600 K and −318 at 1000 K. At 298 K the entropy is 26.7 and the heat capacity at constant volume 22.6 J/(K·mol of atoms), which is 91% of 3R. These leave out anharmonicity and thermal expansion.", "Along (ζ, 0, 0), ζ = 0: 0 (×3), 124 (×3), 131 (×3), 167, 168 (×3), 173 (×3), 188 (×2), 196 (×2), 207 (×3), 217 (×3), 218, 244 (×3), 251 (×3), 258, 269 (×2), 290 (×3), 299, 305 (×3), 311 (×2), 319 (×3); ζ = 1/2*: 68, 68, 109, 110, 111, 122, 131, 133, 134, 146, 155, 163, 165, 172, 172, 175, 189, 191, 191, 194, 203, 207, 210, 217, 218, 218, 224, 232, 236, 243, 255, 258, 261, 261, 266, 267, 288, 288, 295, 299, 303, 308, 308, 314, 314, 316, 321, 325; ζ = 1: 90 (×3), 124 (×3), 128 (×3), 136 (×3), 175 (×3), 189 (×2), 195 (×3), 204, 211 (×3), 226 (×3), 230 (×2), 243, 249 (×2), 266 (×3), 278 (×3), 282, 299 (×3), 313, 318 (×3), 327 (×2).", "Along (ζ, ζ, 0), ζ = 0: as above; ζ = 1/4*: 50, 57, 84, 117, 117, 122, 127, 132, 133, 160, 162, 162, 167, 169, 172, 176, 189, 194, 197, 199, 202, 205, 209, 211, 211, 220, 221, 229, 241, 249, 250, 256, 260, 263, 263, 267, 292, 295, 297, 299, 303, 304, 308, 308, 312, 318, 319, 322; ζ = 1/2: 88, 90, 95, 110, 114, 126, 131, 132, 134, 150, 158, 161, 165, 170, 174, 178, 182, 185, 189, 197, 206, 208, 208, 209, 210, 217, 222, 225, 243, 249, 250, 252, 261, 264, 269, 269, 293, 297, 300, 300, 302, 303, 305, 312, 314, 318, 321, 327.", "Along (ζ, ζ, ζ), ζ = 0: as above; ζ = 1/2*: 90 (×2), 114 (×3), 132 (×3), 141 (×3), 151, 182 (×3), 183 (×2), 187, 191 (×3), 203 (×3), 215 (×3), 228 (×3), 264 (×3), 266, 269 (×2), 297 (×3), 308 (×5), 311, 320 (×3); ζ = 1: 90 (×3), 124 (×3), 128 (×3), 136 (×3), 175 (×3), 189 (×2), 195 (×3), 204, 211 (×3), 226 (×3), 230 (×2), 243, 249 (×2), 266 (×3), 278 (×3), 282, 299 (×3), 313, 318 (×3), 327 (×2)."], "on_the_method": {"caveats": ["The band gap in r²SCAN is too small for Born charges, so the LO–TO splitting is left out near Γ, and the top of each band of modes may be too low."]}}, "run_times": {"this_calculation": ["r²SCAN single point (16 atoms, 432 k-points): 32 s on 4 vCPUs (AMD EPYC).", "r²SCAN single point, 23 runs: from 84 s (16 atoms, 432 k-points) to 11 min (32 atoms, 216 k-points) on 16 vCPUs, summing to 2.1 h.", "phonopy, phonon spectrum and thermal properties from given force constants (16 atoms): 2 s on 4 vCPUs (AMD EPYC).", "phonopy, phonon dispersion from given force constants (16 atoms): 2 s on 4 vCPUs (AMD EPYC).", "Together these used 34 vCPU-hours."]}}